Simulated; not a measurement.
{"material": "amorphous Al₀.₈Hf₀.₂O₁.₆ on 4H-SiC", "family": "amorphous insulators on GaN and silicon carbide", "design": {"channel": "4H-SiC", "host": "Al", "guest": "Hf", "share": 0.2, "nitrogen": 0}, "what": "one periodic stack of amorphous Al₀.₈Hf₀.₂O₁.₆ and 4H-SiC(0001), with two interfaces", "formula": "Al32Hf8C120H24O76Si120", "method": "Quenched from the melt with the learned potential PET-MAD, and partly relaxed in r²SCAN with the channel's inner planes held. The barriers use this stack's line-up, HSE06 edges for the channel, and dielectric-dependent PBE0 edges for the vibrating glass. The channel is two mirrored halves, whose backs are capped with hydrogen and face each other across a gap.", "check_against_measurements": {"summary": "Barriers for holes were compared with 18 photoemission values from three groups, mostly of simple oxides on GaN. A change of insulator within one group's values was 0.63 eV off, against 1.03 eV for predicting no change, but among the metal oxides alone it was hardly better than predicting no change. Barriers for electrons failed the same check (1.6 eV off, no better than no change), and oxynitrides, the interface's own dipole and the other properties are unchecked.", "properties": {"barrier for holes": {"bar": "missed, with an error in a change of 0.63 eV, where 0.5 was allowed and predicting no change gives 1.03", "least_change_taken_as_resolved": "0.65 eV"}}, "failed": {"barrier for electrons": "an error in a change of 1.63 eV, against a bar of 0.50 and 1.60 for predicting no change"}}, "known_limit": "Against 12 measured cases on GaN and SiC, ten of this method's conduction edges were within about 0.8 eV, as often high as low. MgO's was about 3 eV too low, and that of an oxide of Al and Ti 1.5 eV too high. So a change in the barrier for electrons between insulators was no better than predicting none.", "caveats": ["By our own rule, a cell is partly crystallised if its cations' strongest Bragg peak is over half a perfect crystal's. Glassy ones have 0.15 to 0.4 of it, and some lie between.", "The hybrid's gaps of these glasses can miss those of real films by about 2 eV either way. Silica's is 9.9 eV against a measured 8.9 (Afanas'ev and Stesmans, 2000), and MgO's barriers on GaN are 2.3 eV for holes and 0.1 for electrons, against a measured 1.2 and 2.8 (Supardan and colleagues, 2019)."], "against_photoemission": "This very pair wasn't compared. In the check's Al₂O₃ on 4H-SiC, the insulator's conduction edge over the channel's valence edge is 0.82 eV below one group's measured value, and the barrier for holes is 0.71 eV above one group's measured value. This design may miss by another amount.", "quench_ps": 13.8, "partly_crystallised": false, "strongest_bragg_peak_of_the_cations": 0.341, "barriers_ev": {"electrons": 1.689, "holes": 2.252}, "r2scan_gap_at_one_k_point_ev": 3.142, "largest_force_left_ev_angstrom": 0.039, "structure_from_learned_potential": {"lattice_angstrom": [[9.228, 5.328, 0.0], [-9.228, 5.328, 0.0], [0.0, 0.0, 44.991]], "sites_fractional": [["Si", 0.9961, 0.4996, 0.6096], ["Si", 0.1636, 0.8394, 0.6087], ["Si", 0.9948, 0.9993, 0.6101], ["Si", 0.1645, 0.3389, 0.6094], ["Si", 0.3333, 0.6689, 0.6083], ["Si", 0.336, 0.1699, 0.6079], ["Si", 0.497, 0.5019, 0.6081], ["Si", 0.6633, 0.8396, 0.611], ["Si", 0.4943, 0.999, 0.6092], ["Si", 0.6633, 0.3395, 0.6084], ["Si", 0.8358, 0.6722, 0.608], ["Si", 0.8335, 0.1685, 0.6108], ["C", 0.1647, 0.6696, 0.5966], ["C", 0.3317, 0.0021, 0.5944], ["C", 0.1647, 0.1678, 0.5971], ["C", 0.3324, 0.5027, 0.5942], ["C", 0.4986, 0.8361, 0.5949], ["C", 0.4983, 0.337, 0.594], ["C", 0.6659, 0.6712, 0.5968], ["C", 0.831, 0.0015, 0.5956], ["C", 0.6642, 0.1691, 0.5973], ["C", 0.8314, 0.5029, 0.5945], ["C", 0.9987, 0.8374, 0.5944], ["C", 0.997, 0.3343, 0.5953], ["Si", 0.1662, 0.6671, 0.5536], ["Si", 0.3331, 0.0001, 0.5527], ["Si", 0.1659, 0.1666, 0.5538], ["Si", 0.3331, 0.5003, 0.5527], ["Si", 0.5001, 0.834, 0.5531], ["Si", 0.4997, 0.334, 0.5525], ["Si", 0.6665, 0.6678, 0.5536], ["Si", 0.8329, 0.0002, 0.5536], ["Si", 0.6666, 0.167, 0.5539], ["Si", 0.833, 0.5003, 0.5529], ["Si", 0.9998, 0.8341, 0.5528], ["Si", 0.9992, 0.3333, 0.5534], ["C", 0.1667, 0.5, 0.5393], ["C", 0.3333, 0.8333, 0.5393], ["C", 0.1667, 1.0, 0.5393], ["C", 0.3333, 0.3333, 0.5393], ["C", 0.5, 0.6667, 0.5393], ["C", 0.5, 0.1667, 0.5393], ["C", 0.6667, 0.5, 0.5393], ["C", 0.8333, 0.8333, 0.5393], ["C", 0.6667, 1.0, 0.5393], ["C", 0.8333, 0.3333, 0.5393], ["C", 0.0, 0.6667, 0.5393], ["C", 0.0, 0.1667, 0.5393], ["Si", 0.1667, 0.5, 0.4972], ["Si", 0.3333, 0.8333, 0.4972], ["Si", 0.1667, 1.0, 0.4972], ["Si", 0.3333, 0.3333, 0.4972], ["Si", 0.5, 0.6667, 0.4972], ["Si", 0.5, 0.1667, 0.4972], ["Si", 0.6667, 0.5, 0.4972], ["Si", 0.8333, 0.8333, 0.4972], ["Si", 0.6667, 1.0, 0.4972], ["Si", 0.8333, 0.3333, 0.4972], ["Si", 0.0, 0.6667, 0.4972], ["Si", 0.0, 0.1667, 0.4972], ["C", 0.1667, 0.6667, 0.4832], ["C", 0.3333, 0.0, 0.4832], ["C", 0.1667, 0.1667, 0.4832], ["C", 0.3333, 0.5, 0.4832], ["C", 0.5, 0.8333, 0.4832], ["C", 0.5, 0.3333, 0.4832], ["C", 0.6667, 0.6667, 0.4832], ["C", 0.8333, 0.0, 0.4832], ["C", 0.6667, 0.1667, 0.4832], ["C", 0.8333, 0.5, 0.4832], ["C", 0.0, 0.8333, 0.4832], ["C", 0.0, 0.3333, 0.4832], ["Si", 0.1667, 0.6667, 0.4412], ["Si", 0.3333, 0.0, 0.4412], ["Si", 0.1667, 0.1667, 0.4412], ["Si", 0.3333, 0.5, 0.4412], ["Si", 0.5, 0.8333, 0.4412], ["Si", 0.5, 0.3333, 0.4412], ["Si", 0.6667, 0.6667, 0.4412], ["Si", 0.8333, 0.0, 0.4412], ["Si", 0.6667, 0.1667, 0.4412], ["Si", 0.8333, 0.5, 0.4412], ["Si", 0.0, 0.8333, 0.4412], ["Si", 0.0, 0.3333, 0.4412], ["C", 1.0, 0.5, 0.4273], ["C", 0.1667, 0.8333, 0.4273], ["C", 0.0, 0.0, 0.4273], ["C", 0.1667, 0.3333, 0.4273], ["C", 0.3333, 0.6667, 0.4273], ["C", 0.3333, 0.1667, 0.4273], ["C", 0.5, 0.5, 0.4273], ["C", 0.6667, 0.8333, 0.4273], ["C", 0.5, 1.0, 0.4273], ["C", 0.6667, 0.3333, 0.4273], ["C", 0.8333, 0.6667, 0.4273], ["C", 0.8333, 0.1667, 0.4273], ["Si", 1.0, 0.5, 0.3852], ["Si", 0.1667, 0.8333, 0.3852], ["Si", 0.0, 0.0, 0.3852], ["Si", 0.1667, 0.3333, 0.3852], ["Si", 0.3333, 0.6667, 0.3852], ["Si", 0.3333, 0.1667, 0.3852], ["Si", 0.5, 0.5, 0.3852], ["Si", 0.6667, 0.8333, 0.3852], ["Si", 0.5, 1.0, 0.3852], ["Si", 0.6667, 0.3333, 0.3852], ["Si", 0.8333, 0.6667, 0.3852], ["Si", 0.8333, 0.1667, 0.3852], ["C", 0.1667, 0.6667, 0.3712], ["C", 0.3333, 0.0, 0.3712], ["C", 0.1667, 0.1667, 0.3712], ["C", 0.3333, 0.5, 0.3712], ["C", 0.5, 0.8333, 0.3712], ["C", 0.5, 0.3333, 0.3712], ["C", 0.6667, 0.6667, 0.3712], ["C", 0.8333, 0.0, 0.3712], ["C", 0.6667, 0.1667, 0.3712], ["C", 0.8333, 0.5, 0.3712], ["C", 0.0, 0.8333, 0.3712], ["C", 0.0, 0.3333, 0.3712], ["H", 0.1667, 0.6667, 0.3474], ["H", 0.3333, 0.0, 0.3474], ["H", 0.1667, 0.1667, 0.3474], ["H", 0.3333, 0.5, 0.3474], ["H", 0.5, 0.8333, 0.3474], ["H", 0.5, 0.3333, 0.3474], ["H", 0.6667, 0.6667, 0.3474], ["H", 0.8333, 0.0, 0.3474], ["H", 0.6667, 0.1667, 0.3474], ["H", 0.8333, 0.5, 0.3474], ["H", 0.0, 0.8333, 0.3474], ["H", 0.0, 0.3333, 0.3474], ["Si", 0.0036, 0.5002, 0.0019], ["Si", 0.1662, 0.834, 0.0014], ["Si", 0.0018, 0.004, 0.0002], ["Si", 0.1667, 0.3345, 0.9991], ["Si", 0.3342, 0.6672, 0.0006], ["Si", 0.3411, 0.1643, 0.9974], ["Si", 0.5054, 0.5002, 0.9985], ["Si", 0.6667, 0.8328, 0.999], ["Si", 0.5015, 0.9984, 0.0014], ["Si", 0.6699, 0.3368, 0.0], ["Si", 0.8339, 0.6673, 0.0026], ["Si", 0.8322, 0.1699, 0.9983], ["C", 0.169, 0.6675, 0.0148], ["C", 0.335, 0.999, 0.0141], ["C", 0.1734, 0.1698, 0.0122], ["C", 0.3354, 0.5002, 0.0125], ["C", 0.5011, 0.8322, 0.0139], ["C", 0.502, 0.3331, 0.0133], ["C", 0.6669, 0.6684, 0.0142], ["C", 0.8318, 0.0022, 0.0128], ["C", 0.6672, 0.1679, 0.0134], ["C", 0.8365, 0.5005, 0.015], ["C", 0.0006, 0.8366, 0.0147], ["C", 0.9999, 0.3316, 0.0141], ["Si", 0.1672, 0.6669, 0.0565], ["Si", 0.3336, 0.0003, 0.0561], ["Si", 0.1687, 0.1677, 0.0552], ["Si", 0.3337, 0.4997, 0.0554], ["Si", 0.5002, 0.8329, 0.0562], ["Si", 0.4999, 0.3331, 0.0554], ["Si", 0.6663, 0.6671, 0.056], ["Si", 0.8327, 0.0004, 0.0554], ["Si", 0.667, 0.1671, 0.0558], ["Si", 0.8336, 0.4996, 0.0565], ["Si", 0.0002, 0.8343, 0.0564], ["Si", 0.9996, 0.3324, 0.056], ["C", 0.1667, 0.5, 0.0698], ["C", 0.3333, 0.8333, 0.0698], ["C", 0.1667, 1.0, 0.0698], ["C", 0.3333, 0.3333, 0.0698], ["C", 0.5, 0.6667, 0.0698], ["C", 0.5, 0.1667, 0.0698], ["C", 0.6667, 0.5, 0.0698], ["C", 0.8333, 0.8333, 0.0698], ["C", 0.6667, 1.0, 0.0698], ["C", 0.8333, 0.3333, 0.0698], ["C", 0.0, 0.6667, 0.0698], ["C", 0.0, 0.1667, 0.0698], ["Si", 0.1667, 0.5, 0.1119], ["Si", 0.3333, 0.8333, 0.1119], ["Si", 0.1667, 1.0, 0.1119], ["Si", 0.3333, 0.3333, 0.1119], ["Si", 0.5, 0.6667, 0.1119], ["Si", 0.5, 0.1667, 0.1119], ["Si", 0.6667, 0.5, 0.1119], ["Si", 0.8333, 0.8333, 0.1119], ["Si", 0.6667, 1.0, 0.1119], ["Si", 0.8333, 0.3333, 0.1119], ["Si", 0.0, 0.6667, 0.1119], ["Si", 0.0, 0.1667, 0.1119], ["C", 0.1667, 0.6667, 0.1259], ["C", 0.3333, 0.0, 0.1259], ["C", 0.1667, 0.1667, 0.1259], ["C", 0.3333, 0.5, 0.1259], ["C", 0.5, 0.8333, 0.1259], ["C", 0.5, 0.3333, 0.1259], ["C", 0.6667, 0.6667, 0.1259], ["C", 0.8333, 0.0, 0.1259], ["C", 0.6667, 0.1667, 0.1259], ["C", 0.8333, 0.5, 0.1259], ["C", 0.0, 0.8333, 0.1259], ["C", 0.0, 0.3333, 0.1259], ["Si", 0.1667, 0.6667, 0.1679], ["Si", 0.3333, 0.0, 0.1679], ["Si", 0.1667, 0.1667, 0.1679], ["Si", 0.3333, 0.5, 0.1679], ["Si", 0.5, 0.8333, 0.1679], ["Si", 0.5, 0.3333, 0.1679], ["Si", 0.6667, 0.6667, 0.1679], ["Si", 0.8333, 0.0, 0.1679], ["Si", 0.6667, 0.1667, 0.1679], ["Si", 0.8333, 0.5, 0.1679], ["Si", 0.0, 0.8333, 0.1679], ["Si", 0.0, 0.3333, 0.1679], ["C", 1.0, 0.5, 0.1818], ["C", 0.1667, 0.8333, 0.1818], ["C", 0.0, 0.0, 0.1818], ["C", 0.1667, 0.3333, 0.1818], ["C", 0.3333, 0.6667, 0.1818], ["C", 0.3333, 0.1667, 0.1818], ["C", 0.5, 0.5, 0.1818], ["C", 0.6667, 0.8333, 0.1818], ["C", 0.5, 1.0, 0.1818], ["C", 0.6667, 0.3333, 0.1818], ["C", 0.8333, 0.6667, 0.1818], ["C", 0.8333, 0.1667, 0.1818], ["Si", 1.0, 0.5, 0.2239], ["Si", 0.1667, 0.8333, 0.2239], ["Si", 0.0, 0.0, 0.2239], ["Si", 0.1667, 0.3333, 0.2239], ["Si", 0.3333, 0.6667, 0.2239], ["Si", 0.3333, 0.1667, 0.2239], ["Si", 0.5, 0.5, 0.2239], ["Si", 0.6667, 0.8333, 0.2239], ["Si", 0.5, 1.0, 0.2239], ["Si", 0.6667, 0.3333, 0.2239], ["Si", 0.8333, 0.6667, 0.2239], ["Si", 0.8333, 0.1667, 0.2239], ["C", 0.1667, 0.6667, 0.2379], ["C", 0.3333, 0.0, 0.2379], ["C", 0.1667, 0.1667, 0.2379], ["C", 0.3333, 0.5, 0.2379], ["C", 0.5, 0.8333, 0.2379], ["C", 0.5, 0.3333, 0.2379], ["C", 0.6667, 0.6667, 0.2379], ["C", 0.8333, 0.0, 0.2379], ["C", 0.6667, 0.1667, 0.2379], ["C", 0.8333, 0.5, 0.2379], ["C", 0.0, 0.8333, 0.2379], ["C", 0.0, 0.3333, 0.2379], ["H", 0.1667, 0.6667, 0.2617], ["H", 0.3333, 0.0, 0.2617], ["H", 0.1667, 0.1667, 0.2617], ["H", 0.3333, 0.5, 0.2617], ["H", 0.5, 0.8333, 0.2617], ["H", 0.5, 0.3333, 0.2617], ["H", 0.6667, 0.6667, 0.2617], ["H", 0.8333, 0.0, 0.2617], ["H", 0.6667, 0.1667, 0.2617], ["H", 0.8333, 0.5, 0.2617], ["H", 0.0, 0.8333, 0.2617], ["H", 0.0, 0.3333, 0.2617], ["O", 0.0284, 0.8363, 0.7916], ["O", 0.2152, 0.0517, 0.6909], ["O", 0.6889, 0.4587, 0.8618], ["Al", 0.1261, 0.7361, 0.7834], ["O", 0.5018, 0.585, 0.8629], ["O", 0.8324, 0.6561, 0.9666], ["O", 0.6538, 0.8552, 0.6473], ["O", 0.2633, 0.4833, 0.9095], ["Al", 0.7041, 0.7949, 0.9269], ["O", 0.0105, 0.5537, 0.7732], ["Al", 0.9033, 0.9223, 0.8752], ["O", 0.1342, 0.6192, 0.9167], ["Al", 0.4474, 0.0804, 0.9381], ["O", 0.832, 0.1857, 0.9612], ["Al", 0.4758, 0.3345, 0.6672], ["O", 0.0193, 0.5076, 0.9649], ["Al", 0.7879, 0.3016, 0.9341], ["O", 0.9516, 0.536, 0.866], ["O", 0.8176, 0.4811, 0.9195], ["Al", 0.1407, 0.0303, 0.7834], ["O", 0.0129, 0.1621, 0.7068], ["O", 0.394, 0.6221, 0.6961], ["O", 0.9539, 0.3134, 0.9129], ["O", 0.3331, 0.3557, 0.6887], ["O", 0.1602, 0.8689, 0.6448], ["O", 0.3314, 0.6685, 0.9625], ["Al", 0.4671, 0.7216, 0.8744], ["O", 0.5212, 0.8813, 0.8497], ["O", 0.9493, 0.3216, 0.8457], ["O", 0.7956, 0.8834, 0.7607], ["O", 0.2591, 0.9093, 0.8615], ["O", 0.2655, 0.7706, 0.8063], ["Al", 0.3183, 0.0043, 0.6654], ["Al", 0.1965, 0.1831, 0.7135], ["Al", 0.0479, 0.3167, 0.7307], ["O", 0.6647, 0.2015, 0.8582], ["O", 0.7701, 0.4002, 0.7441], ["O", 0.2797, 0.6834, 0.8689], ["Al", 0.5697, 0.275, 0.8819], ["O", 0.5153, 0.371, 0.9103], ["Hf", 0.4762, 0.8337, 0.6787], ["O", 0.6575, 0.9478, 0.7008], ["O", 0.8391, 0.1568, 0.6467], ["O", 0.862, 0.9503, 0.9127], ["Al", 0.3349, 0.8244, 0.8399], ["Al", 0.325, 0.4972, 0.6635], ["O", 0.5881, 0.5692, 0.7267], ["Al", 0.6866, 0.0534, 0.8442], ["Hf", 0.3335, 0.3544, 0.8905], ["Al", 0.2091, 0.7912, 0.8939], ["O", 0.1742, 0.3623, 0.6447], ["O", 0.8295, 0.0289, 0.8603], ["Al", 0.2039, 0.9183, 0.7195], ["Al", 0.9833, 0.8324, 0.6697], ["O", 0.0483, 0.4641, 0.7154], ["O", 0.4803, 0.486, 0.6452], ["Al", 0.248, 0.0614, 0.8481], ["Hf", 0.9946, 0.6703, 0.9412], ["Al", 0.6646, 0.4405, 0.7215], ["Hf", 0.0873, 0.4565, 0.8788], ["O", 0.6818, 0.3463, 0.9634], ["Hf", 0.9989, 0.1518, 0.9335], ["Hf", 0.9827, 0.5987, 0.7279], ["Al", 0.1794, 0.511, 0.9421], ["Al", 0.8467, 0.6085, 0.8858], ["O", 0.1742, 0.7867, 0.7463], ["O", 0.7055, 0.6571, 0.8085], ["O", 0.3685, 0.1741, 0.6445], ["O", 0.6061, 0.1877, 0.9159], ["O", 0.0553, 0.7744, 0.6984], ["O", 0.3534, 0.9145, 0.6961], ["O", 0.5323, 0.3027, 0.7008], ["O", 0.3586, 0.9029, 0.9189], ["O", 0.0002, 0.0209, 0.9646], ["Al", 0.8294, 0.5043, 0.6601], ["O", 0.3632, 0.1479, 0.9618], ["O", 0.8586, 0.6763, 0.645], ["O", 0.6473, 0.8288, 0.9622], ["O", 0.1508, 0.3458, 0.9624], ["O", 0.8464, 0.6802, 0.7479], ["O", 0.8471, 0.8434, 0.6947], ["O", 0.1823, 0.3396, 0.8581], ["O", 0.347, 0.6637, 0.6449], ["O", 0.2335, 0.3534, 0.7376], ["O", 0.525, 0.5031, 0.963], ["O", 0.9743, 0.9759, 0.647], ["Hf", 0.006, 0.1722, 0.8356], ["O", 0.7746, 0.3688, 0.8069], ["Al", 0.8555, 0.376, 0.7745], ["Al", 0.646, 0.4833, 0.9382], ["O", 0.6585, 0.369, 0.645], ["O", 0.725, 0.65, 0.9164], ["O", 0.9113, 0.2407, 0.7598], ["O", 0.9727, 0.4928, 0.6453], ["O", 0.3869, 0.2094, 0.8679], ["Al", 0.8537, 0.0636, 0.7767], ["Al", 0.3974, 0.4874, 0.7193], ["Al", 0.7588, 0.7566, 0.7282], ["O", 0.0242, 0.1033, 0.7935], ["O", 0.8209, 0.7411, 0.864], ["O", 0.4636, 0.979, 0.6457], ["O", 0.1691, 0.1934, 0.9113], ["O", 0.7761, 0.0804, 0.8095], ["O", 0.542, 0.7876, 0.9106], ["Al", 0.8103, 0.3794, 0.8436], ["O", 0.8108, 0.5346, 0.6963], ["O", 0.2693, 0.0908, 0.8107], ["Hf", 0.8408, 0.0234, 0.6781], ["O", 0.1522, 0.8222, 0.9655], ["Al", 0.8387, 0.752, 0.7831], ["Al", 0.6615, 0.6048, 0.8448], ["Al", 0.4565, 0.8282, 0.9408], ["O", 0.0277, 0.7704, 0.9018], ["O", 0.5046, 0.9866, 0.9643], ["O", 0.0709, 0.0365, 0.857], ["O", 0.1841, 0.0563, 0.7444]]}, "structure_after_r2scan": {"lattice_angstrom": [[9.228, 5.328, 0.0], [-9.228, 5.328, 0.0], [0.0, 0.0, 44.991]], "sites_fractional": [["Si", 0.9956, 0.4977, 0.6096], ["Si", 0.1631, 0.8373, 0.6085], ["Si", 0.9942, 0.9975, 0.6099], ["Si", 0.164, 0.3372, 0.6095], ["Si", 0.3329, 0.667, 0.6084], ["Si", 0.3352, 0.1678, 0.6079], ["Si", 0.4965, 0.4999, 0.6082], ["Si", 0.6626, 0.8376, 0.6109], ["Si", 0.4938, 0.997, 0.6092], ["Si", 0.6628, 0.3379, 0.6084], ["Si", 0.8357, 0.6707, 0.6082], ["Si", 0.8333, 0.1667, 0.611], ["C", 0.1644, 0.6679, 0.5965], ["C", 0.3313, 0.0005, 0.5943], ["C", 0.1645, 0.1665, 0.5971], ["C", 0.3321, 0.5011, 0.5942], ["C", 0.498, 0.8344, 0.5949], ["C", 0.4975, 0.335, 0.5941], ["C", 0.6656, 0.6694, 0.597], ["C", 0.8306, 0.0002, 0.5956], ["C", 0.664, 0.1678, 0.5974], ["C", 0.8311, 0.5015, 0.5945], ["C", 0.9981, 0.8356, 0.5943], ["C", 0.9967, 0.3328, 0.5953], ["Si", 0.1662, 0.6667, 0.5537], ["Si", 0.333, 0.9998, 0.5528], ["Si", 0.1658, 0.1663, 0.5539], ["Si", 0.333, 0.5001, 0.5528], ["Si", 0.5, 0.8336, 0.5532], ["Si", 0.4996, 0.3336, 0.5526], ["Si", 0.6665, 0.6675, 0.5537], ["Si", 0.8328, 0.9999, 0.5536], ["Si", 0.6665, 0.1668, 0.554], ["Si", 0.833, 0.5001, 0.553], ["Si", 0.9996, 0.8338, 0.5528], ["Si", 0.9991, 0.3329, 0.5535], ["C", 0.1667, 0.5, 0.5393], ["C", 0.3333, 0.8333, 0.5393], ["C", 0.1667, 1.0, 0.5393], ["C", 0.3333, 0.3333, 0.5393], ["C", 0.5, 0.6667, 0.5393], ["C", 0.5, 0.1667, 0.5393], ["C", 0.6667, 0.5, 0.5393], ["C", 0.8333, 0.8333, 0.5393], ["C", 0.6667, 1.0, 0.5393], ["C", 0.8333, 0.3333, 0.5393], ["C", 0.0, 0.6667, 0.5393], ["C", 0.0, 0.1667, 0.5393], ["Si", 0.1667, 0.5, 0.4972], ["Si", 0.3333, 0.8333, 0.4972], ["Si", 0.1667, 1.0, 0.4972], ["Si", 0.3333, 0.3333, 0.4972], ["Si", 0.5, 0.6667, 0.4972], ["Si", 0.5, 0.1667, 0.4972], ["Si", 0.6667, 0.5, 0.4972], ["Si", 0.8333, 0.8333, 0.4972], ["Si", 0.6667, 1.0, 0.4972], ["Si", 0.8333, 0.3333, 0.4972], ["Si", 0.0, 0.6667, 0.4972], ["Si", 0.0, 0.1667, 0.4972], ["C", 0.1667, 0.6667, 0.4832], ["C", 0.3333, 0.0, 0.4832], ["C", 0.1667, 0.1667, 0.4832], ["C", 0.3333, 0.5, 0.4832], ["C", 0.5, 0.8333, 0.4832], ["C", 0.5, 0.3333, 0.4832], ["C", 0.6667, 0.6667, 0.4832], ["C", 0.8333, 0.0, 0.4832], ["C", 0.6667, 0.1667, 0.4832], ["C", 0.8333, 0.5, 0.4832], ["C", 0.0, 0.8333, 0.4832], ["C", 0.0, 0.3333, 0.4832], ["Si", 0.1667, 0.6667, 0.4412], ["Si", 0.3333, 0.0, 0.4412], ["Si", 0.1667, 0.1667, 0.4412], ["Si", 0.3333, 0.5, 0.4412], ["Si", 0.5, 0.8333, 0.4412], ["Si", 0.5, 0.3333, 0.4412], ["Si", 0.6667, 0.6667, 0.4412], ["Si", 0.8333, 0.0, 0.4412], ["Si", 0.6667, 0.1667, 0.4412], ["Si", 0.8333, 0.5, 0.4412], ["Si", 0.0, 0.8333, 0.4412], ["Si", 0.0, 0.3333, 0.4412], ["C", 1.0, 0.5, 0.4273], ["C", 0.1667, 0.8333, 0.4273], ["C", 0.0, 0.0, 0.4273], ["C", 0.1667, 0.3333, 0.4273], ["C", 0.3333, 0.6667, 0.4273], ["C", 0.3333, 0.1667, 0.4273], ["C", 0.5, 0.5, 0.4273], ["C", 0.6667, 0.8333, 0.4273], ["C", 0.5, 1.0, 0.4273], ["C", 0.6667, 0.3333, 0.4273], ["C", 0.8333, 0.6667, 0.4273], ["C", 0.8333, 0.1667, 0.4273], ["Si", 1.0, 0.5, 0.3852], ["Si", 0.1667, 0.8333, 0.3852], ["Si", 0.0, 0.0, 0.3852], ["Si", 0.1667, 0.3333, 0.3852], ["Si", 0.3333, 0.6667, 0.3852], ["Si", 0.3333, 0.1667, 0.3852], ["Si", 0.5, 0.5, 0.3852], ["Si", 0.6667, 0.8333, 0.3852], ["Si", 0.5, 1.0, 0.3852], ["Si", 0.6667, 0.3333, 0.3852], ["Si", 0.8333, 0.6667, 0.3852], ["Si", 0.8333, 0.1667, 0.3852], ["C", 0.1667, 0.6667, 0.3712], ["C", 0.3333, 0.0, 0.3712], ["C", 0.1667, 0.1667, 0.3712], ["C", 0.3333, 0.5, 0.3712], ["C", 0.5, 0.8333, 0.3712], ["C", 0.5, 0.3333, 0.3712], ["C", 0.6667, 0.6667, 0.3712], ["C", 0.8333, 0.0, 0.3712], ["C", 0.6667, 0.1667, 0.3712], ["C", 0.8333, 0.5, 0.3712], ["C", 0.0, 0.8333, 0.3712], ["C", 0.0, 0.3333, 0.3712], ["H", 0.1667, 0.6667, 0.3474], ["H", 0.3333, 0.0, 0.3474], ["H", 0.1667, 0.1667, 0.3474], ["H", 0.3333, 0.5, 0.3474], ["H", 0.5, 0.8333, 0.3474], ["H", 0.5, 0.3333, 0.3474], ["H", 0.6667, 0.6667, 0.3474], ["H", 0.8333, 0.0, 0.3474], ["H", 0.6667, 0.1667, 0.3474], ["H", 0.8333, 0.5, 0.3474], ["H", 0.0, 0.8333, 0.3474], ["H", 0.0, 0.3333, 0.3474], ["Si", 0.004, 0.4979, 0.0017], ["Si", 0.1665, 0.8314, 0.0012], ["Si", 0.0019, 0.0013, 0.0003], ["Si", 0.1669, 0.3317, 0.9991], ["Si", 0.3346, 0.6646, 0.0006], ["Si", 0.3417, 0.1613, 0.9972], ["Si", 0.506, 0.4976, 0.9983], ["Si", 0.6668, 0.8303, 0.999], ["Si", 0.5018, 0.9959, 0.0014], ["Si", 0.6704, 0.3344, 0.0], ["Si", 0.8351, 0.6654, 0.0022], ["Si", 0.8325, 0.1673, 0.9985], ["C", 0.1695, 0.6654, 0.0147], ["C", 0.3352, 0.9964, 0.0141], ["C", 0.1737, 0.1674, 0.0122], ["C", 0.3361, 0.498, 0.0124], ["C", 0.5014, 0.8298, 0.014], ["C", 0.5021, 0.3308, 0.0132], ["C", 0.6678, 0.6663, 0.0139], ["C", 0.832, 0.9997, 0.0129], ["C", 0.6673, 0.1657, 0.0134], ["C", 0.8369, 0.4984, 0.0149], ["C", 0.0013, 0.8346, 0.0147], ["C", 0.0003, 0.3296, 0.0141], ["Si", 0.1673, 0.6665, 0.0563], ["Si", 0.3335, 0.9998, 0.0559], ["Si", 0.1689, 0.1674, 0.055], ["Si", 0.3338, 0.4992, 0.0553], ["Si", 0.5001, 0.8323, 0.0561], ["Si", 0.4999, 0.3326, 0.0553], ["Si", 0.6665, 0.6668, 0.0558], ["Si", 0.8326, 0.9999, 0.0554], ["Si", 0.6669, 0.1668, 0.0558], ["Si", 0.8337, 0.4993, 0.0564], ["Si", 0.0001, 0.8339, 0.0562], ["Si", 0.9996, 0.3321, 0.0559], ["C", 0.1667, 0.5, 0.0698], ["C", 0.3333, 0.8333, 0.0698], ["C", 0.1667, 1.0, 0.0698], ["C", 0.3333, 0.3333, 0.0698], ["C", 0.5, 0.6667, 0.0698], ["C", 0.5, 0.1667, 0.0698], ["C", 0.6667, 0.5, 0.0698], ["C", 0.8333, 0.8333, 0.0698], ["C", 0.6667, 1.0, 0.0698], ["C", 0.8333, 0.3333, 0.0698], ["C", 0.0, 0.6667, 0.0698], ["C", 0.0, 0.1667, 0.0698], ["Si", 0.1667, 0.5, 0.1119], ["Si", 0.3333, 0.8333, 0.1119], ["Si", 0.1667, 1.0, 0.1119], ["Si", 0.3333, 0.3333, 0.1119], ["Si", 0.5, 0.6667, 0.1119], ["Si", 0.5, 0.1667, 0.1119], ["Si", 0.6667, 0.5, 0.1119], ["Si", 0.8333, 0.8333, 0.1119], ["Si", 0.6667, 1.0, 0.1119], ["Si", 0.8333, 0.3333, 0.1119], ["Si", 0.0, 0.6667, 0.1119], ["Si", 0.0, 0.1667, 0.1119], ["C", 0.1667, 0.6667, 0.1259], ["C", 0.3333, 0.0, 0.1259], ["C", 0.1667, 0.1667, 0.1259], ["C", 0.3333, 0.5, 0.1259], ["C", 0.5, 0.8333, 0.1259], ["C", 0.5, 0.3333, 0.1259], ["C", 0.6667, 0.6667, 0.1259], ["C", 0.8333, 0.0, 0.1259], ["C", 0.6667, 0.1667, 0.1259], ["C", 0.8333, 0.5, 0.1259], ["C", 0.0, 0.8333, 0.1259], ["C", 0.0, 0.3333, 0.1259], ["Si", 0.1667, 0.6667, 0.1679], ["Si", 0.3333, 0.0, 0.1679], ["Si", 0.1667, 0.1667, 0.1679], ["Si", 0.3333, 0.5, 0.1679], ["Si", 0.5, 0.8333, 0.1679], ["Si", 0.5, 0.3333, 0.1679], ["Si", 0.6667, 0.6667, 0.1679], ["Si", 0.8333, 0.0, 0.1679], ["Si", 0.6667, 0.1667, 0.1679], ["Si", 0.8333, 0.5, 0.1679], ["Si", 0.0, 0.8333, 0.1679], ["Si", 0.0, 0.3333, 0.1679], ["C", 1.0, 0.5, 0.1818], ["C", 0.1667, 0.8333, 0.1818], ["C", 0.0, 0.0, 0.1818], ["C", 0.1667, 0.3333, 0.1818], ["C", 0.3333, 0.6667, 0.1818], ["C", 0.3333, 0.1667, 0.1818], ["C", 0.5, 0.5, 0.1818], ["C", 0.6667, 0.8333, 0.1818], ["C", 0.5, 1.0, 0.1818], ["C", 0.6667, 0.3333, 0.1818], ["C", 0.8333, 0.6667, 0.1818], ["C", 0.8333, 0.1667, 0.1818], ["Si", 1.0, 0.5, 0.2239], ["Si", 0.1667, 0.8333, 0.2239], ["Si", 0.0, 0.0, 0.2239], ["Si", 0.1667, 0.3333, 0.2239], ["Si", 0.3333, 0.6667, 0.2239], ["Si", 0.3333, 0.1667, 0.2239], ["Si", 0.5, 0.5, 0.2239], ["Si", 0.6667, 0.8333, 0.2239], ["Si", 0.5, 1.0, 0.2239], ["Si", 0.6667, 0.3333, 0.2239], ["Si", 0.8333, 0.6667, 0.2239], ["Si", 0.8333, 0.1667, 0.2239], ["C", 0.1667, 0.6667, 0.2379], ["C", 0.3333, 0.0, 0.2379], ["C", 0.1667, 0.1667, 0.2379], ["C", 0.3333, 0.5, 0.2379], ["C", 0.5, 0.8333, 0.2379], ["C", 0.5, 0.3333, 0.2379], ["C", 0.6667, 0.6667, 0.2379], ["C", 0.8333, 0.0, 0.2379], ["C", 0.6667, 0.1667, 0.2379], ["C", 0.8333, 0.5, 0.2379], ["C", 0.0, 0.8333, 0.2379], ["C", 0.0, 0.3333, 0.2379], ["H", 0.1667, 0.6667, 0.2617], ["H", 0.3333, 0.0, 0.2617], ["H", 0.1667, 0.1667, 0.2617], ["H", 0.3333, 0.5, 0.2617], ["H", 0.5, 0.8333, 0.2617], ["H", 0.5, 0.3333, 0.2617], ["H", 0.6667, 0.6667, 0.2617], ["H", 0.8333, 0.0, 0.2617], ["H", 0.6667, 0.1667, 0.2617], ["H", 0.8333, 0.5, 0.2617], ["H", 0.0, 0.8333, 0.2617], ["H", 0.0, 0.3333, 0.2617], ["O", 0.0316, 0.8278, 0.791], ["O", 0.2022, 0.0374, 0.6899], ["O", 0.6908, 0.4466, 0.8618], ["Al", 0.1268, 0.7253, 0.783], ["O", 0.5047, 0.5739, 0.8626], ["O", 0.8359, 0.6544, 0.9662], ["O", 0.6526, 0.8518, 0.6473], ["O", 0.2653, 0.4732, 0.9096], ["Al", 0.7047, 0.7849, 0.9271], ["O", 0.008, 0.5433, 0.7731], ["Al", 0.9077, 0.9108, 0.8755], ["O", 0.1368, 0.6109, 0.9164], ["Al", 0.4471, 0.0721, 0.9381], ["O", 0.8321, 0.1806, 0.9613], ["Al", 0.4768, 0.331, 0.6669], ["O", 0.0205, 0.5035, 0.9647], ["Al", 0.7891, 0.2952, 0.9342], ["O", 0.9529, 0.523, 0.8658], ["O", 0.8197, 0.4734, 0.9194], ["Al", 0.1453, 0.0217, 0.783], ["O", 0.0117, 0.1536, 0.7066], ["O", 0.3937, 0.6158, 0.6962], ["O", 0.9552, 0.3061, 0.913], ["O", 0.3323, 0.3488, 0.6885], ["O", 0.16, 0.866, 0.6446], ["O", 0.3327, 0.6641, 0.9625], ["Al", 0.4703, 0.7103, 0.8742], ["O", 0.5245, 0.8695, 0.8494], ["O", 0.951, 0.3084, 0.8458], ["O", 0.7975, 0.8741, 0.7605], ["O", 0.2631, 0.8975, 0.8609], ["O", 0.2667, 0.7577, 0.8058], ["Al", 0.3175, 0.0002, 0.6652], ["Al", 0.1944, 0.1742, 0.7131], ["Al", 0.0466, 0.3073, 0.7305], ["O", 0.6675, 0.1892, 0.8588], ["O", 0.7679, 0.3881, 0.744], ["O", 0.2828, 0.6714, 0.8685], ["Al", 0.5709, 0.2638, 0.8819], ["O", 0.5166, 0.3611, 0.9103], ["Hf", 0.4747, 0.8286, 0.6785], ["O", 0.6551, 0.9436, 0.7005], ["O", 0.8379, 0.1533, 0.6469], ["O", 0.8636, 0.9398, 0.9129], ["Al", 0.3378, 0.8115, 0.8393], ["Al", 0.3238, 0.4926, 0.6635], ["O", 0.5865, 0.5579, 0.7264], ["Al", 0.6907, 0.0419, 0.8446], ["Hf", 0.3336, 0.3424, 0.8908], ["Al", 0.2137, 0.7819, 0.8937], ["O", 0.173, 0.3595, 0.6448], ["O", 0.8337, 0.018, 0.8609], ["Al", 0.2006, 0.9075, 0.7191], ["Al", 0.9892, 0.8337, 0.6697], ["O", 0.0469, 0.4543, 0.7152], ["O", 0.4783, 0.4818, 0.6452], ["Al", 0.2511, 0.0493, 0.8476], ["Hf", 0.9971, 0.6649, 0.941], ["Al", 0.6609, 0.4261, 0.7213], ["Hf", 0.0892, 0.4449, 0.8786], ["O", 0.6839, 0.3438, 0.9634], ["Hf", 0.9979, 0.1433, 0.9335], ["Hf", 0.9805, 0.5881, 0.7277], ["Al", 0.1828, 0.5052, 0.942], ["Al", 0.8493, 0.5971, 0.8855], ["O", 0.1727, 0.7758, 0.7458], ["O", 0.7102, 0.6465, 0.8083], ["O", 0.3678, 0.1703, 0.6445], ["O", 0.608, 0.1794, 0.9163], ["O", 0.0521, 0.763, 0.6979], ["O", 0.3518, 0.9106, 0.6959], ["O", 0.5278, 0.2901, 0.7003], ["O", 0.3621, 0.8948, 0.9189], ["O", 0.9993, 0.0151, 0.9647], ["Al", 0.8303, 0.5033, 0.66], ["O", 0.3653, 0.1428, 0.9618], ["O", 0.8603, 0.6749, 0.6451], ["O", 0.6454, 0.8244, 0.9619], ["O", 0.1511, 0.3404, 0.9624], ["O", 0.8467, 0.6709, 0.7476], ["O", 0.8472, 0.8378, 0.6946], ["O", 0.1846, 0.3272, 0.8581], ["O", 0.3473, 0.66, 0.6449], ["O", 0.2321, 0.3436, 0.7375], ["O", 0.5268, 0.4988, 0.9628], ["O", 0.9729, 0.9724, 0.6467], ["Hf", 0.0083, 0.1598, 0.8354], ["O", 0.7733, 0.3514, 0.8071], ["Al", 0.8539, 0.3645, 0.7743], ["Al", 0.6466, 0.4754, 0.9381], ["O", 0.6582, 0.3687, 0.645], ["O", 0.7258, 0.6408, 0.9162], ["O", 0.9115, 0.2309, 0.7599], ["O", 0.972, 0.4898, 0.6452], ["O", 0.3875, 0.1962, 0.8682], ["Al", 0.8568, 0.054, 0.7765], ["Al", 0.3954, 0.4792, 0.7192], ["Al", 0.7592, 0.7467, 0.7279], ["O", 0.0284, 0.0941, 0.793], ["O", 0.8234, 0.7296, 0.8638], ["O", 0.4619, 0.9743, 0.6456], ["O", 0.1688, 0.1828, 0.9119], ["O", 0.7809, 0.0667, 0.81], ["O", 0.5431, 0.7771, 0.9104], ["Al", 0.8117, 0.3658, 0.8436], ["O", 0.8066, 0.5235, 0.6964], ["O", 0.274, 0.0807, 0.8103], ["Hf", 0.8379, 0.0166, 0.6777], ["O", 0.1525, 0.8179, 0.9653], ["Al", 0.8416, 0.7438, 0.7827], ["Al", 0.6642, 0.5931, 0.8445], ["Al", 0.464, 0.8231, 0.9412], ["O", 0.0317, 0.7615, 0.9012], ["O", 0.5054, 0.9814, 0.9644], ["O", 0.0737, 0.0237, 0.8567], ["O", 0.1875, 0.0483, 0.7438]]}, "definitions": "The barrier for holes is the channel's valence edge less the insulator's, and that for electrons is the insulator's conduction edge less the channel's. By our own rule, the glass's valence edge passes over one filled level for every 20 anions, which in oxides usually puts it 0.2 to 0.7 eV under the highest, and with nitrogen can put it further. Its conduction edge passes over up to as many empty levels that are spread over fewer than ten atoms.", "run_times": ["r²SCAN and HSE06 on the channel's crystal (8 atoms): 8 s on 16 vCPUs (Intel Xeon).", "melt, quench and vibrations of the glass with PET-MAD, 6 runs (117 atoms): 940 to 1,363 s each on 4 vCPUs (Intel Xeon).", "r²SCAN relaxation of the glass in the DFT code, 6 runs (117 atoms): 84 to 136 s each on 16 vCPUs (AMD EPYC).", "levels of the glass in the DFT code, once with HSE06 and twice with dielectric-dependent PBE0, 6 runs (117 atoms): 218 to 411 s each on 16 vCPUs (AMD EPYC).", "melt and quench of the insulator on the channel with PET-MAD, 10 runs (284 atoms): 934 to 4,664 s each on 16 vCPUs (AMD EPYC, Intel Xeon).", "r²SCAN relaxation of the stack in the DFT code, 10 runs (380 atoms): 167 to 525 s each on 16 vCPUs (AMD EPYC)."]}